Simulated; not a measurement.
{"formula": "CaBiO3", "space_group": "R3", "property": "orbital make-up of the electronic states", "method": {"name": "r²SCAN, with Löwdin's projections of the states", "program": "our DFT code", "known_error": "In our tests on 61 crystals, our DFT code and VASP agreed within 0.05 eV on a centre and 1 point on a share nine times in ten, but another choice of orbitals often changes a share by 10 to 60% of itself, and typically moves a centre by 0.1 eV, or by 0.3 for an early metal's d and 0.7 for a metal's p."}, "notes": ["Our DFT code projects the states on free atoms' orbitals, made orthogonal by Löwdin's method, and our own script averages over energy, so counts and shares are approximate.", "A shell's centre is the mean energy of the middle 80% of its filled states, over all its element's atoms, and its marks are the means around their 10% and 90% points. Its count includes its share of the bonds, so a formally empty shell has one too.", "What a shell has below the lowest energy that is counted, as in the 2s bands of N, O and F, is left out, so its count can be short.", "Energies are from the valence-band top, and states are counted down to −12 eV, or −17 for Bi 6s. A shell may have gaps between its marks, so its centre is a mean and needn't be a level. Weight in a distant band can pull a mark far out, and the centre too.", "The shares of the highest filled and the lowest empty state are means over any states that are degenerate with them. Those within 0.3 eV can differ, since a flatter band nearby can outweigh that state.", "The rest of the states lies in shells that aren't named, such as most elements' outer s, or in no orbital, as between the atoms. Most metals' empty p shells aren't projected on, so their neighbours' counts and shares take in part of that weight.", "The empty d shell of Ca is projected on for the shares, and not for the counts.", "The d shell of Ca is wide enough to take in part of the neighbours' states, so its weight in the filled states can be too high.", "These states are calculated without spin–orbit coupling, which would split Bi 6p.", "The remaining notes are on the crystal's structure and ground state.", "The gap in r²SCAN is typically 20 to 30% too narrow, by our tests."], "caution": "The crystal's structure or ground state is in some doubt; see the notes after the results.", "structure": {"cell": {"a": 5.853, "c": 15.031}, "sites": [["Ca", "3a", 0, 0, 0], ["Ca", "3a", 0, 0, 0.2766], ["Bi", "3a", 0, 0, 0.4905], ["Bi", "3a", 0, 0, 0.78], ["O", "9b", 0.0572, 0.7138, 0.5566], ["O", "9b", 0.0695, 0.3779, 0.0656]], "relaxed_in": "r²SCAN", "starting_structure": "a calculated one from the Open Quantum Materials Database"}, "values": {"filled_shells": {"Bi 6s": {"electrons_per_atom": 1.4, "centre_eV": -8.86, "lower_mark_eV": -9.9, "upper_mark_eV": -2.5}, "Bi 6p": {"electrons_per_atom": 1.2, "centre_eV": -4.02, "lower_mark_eV": -4.8, "upper_mark_eV": -2.6}, "O 2p": {"electrons_per_atom": 5.1, "centre_eV": -2.41, "lower_mark_eV": -4.9, "upper_mark_eV": -1.1}}, "shares_within_0.3_eV_of_the_valence_band_top_percent": {"O 2p": 77, "Bi 6s": 17, "Ca 3d": 3, "Bi 6p": 1, "the rest": 3}, "shares_within_0.3_eV_of_the_conduction_band_bottom_percent": {"O 2p": 56, "Bi 6s": 30, "Ca 3d": 5, "Bi 6p": 2, "the rest": 7}, "shares_of_the_highest_filled_state_percent": {"O 2p": 79, "Bi 6s": 16, "Ca 3d": 2, "the rest": 3}, "shares_of_the_lowest_empty_state_percent": {"O 2p": 56, "Bi 6s": 27, "Bi 6p": 3, "Ca 3d": 2, "the rest": 12}}, "ground_state": {"method": "r²SCAN", "program": "our DFT code", "energy_above_hull_meV_per_atom": 12, "magnetic_order": "none"}, "notes_on_the_results": {"notes": ["The remaining notes are on the crystal's structure and ground state.", "Another structure of this formula, one from OQMD in space group R3 too but with its atoms arranged differently, lies 12 meV per atom below the crystal."]}, "run_times": {"this_property": ["Our DFT code, r²SCAN single point with density of states, 2 runs (10 atoms, 5×5×5 k-mesh, 12×12×12 k-mesh for the density of states): 22 to 23 s each on 16 vCPUs (AMD EPYC).", "Of these, the runs added for the analysis of the shells (methods run: r²SCAN) used 6.1 vCPU-minutes.", "Of these, the runs added for the analysis of the band edges (methods run: r²SCAN) used 5.9 vCPU-minutes.", "A calculation may also rest on runs that weren't added for it."]}}